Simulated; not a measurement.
{"formula": "FeMoN2", "space_group": "P6_3/mmc", "property": "magnetic ground state among collinear orders", "method": {"name": "r²SCAN", "program": "dft", "known_error": "On metals of V to Ni other than oxides and halides in our tests, it told rightly whether a magnet has a net moment or is an antiferromagnet in 82 of 96, made strong magnets' net moments 14% too large on average, and gave moments to 13 of 22 that have no magnetic order. Its competing phases and elements may have used any of our builds. Put on one zero, their energies agreed within 0.13 meV per atom in nine of ten, but about one magnetic run in fifty ended in another state."}, "notes": ["The moments are spins alone, and a site's is that within a sphere whose radius is about 0.4 of its atom's shortest bond.", "Plain r²SCAN's moments in the antiferromagnetic metals that we tested were about right where the measured ones are large, but 1 to 2 μB too high where those are about 2 μB or less. Plain r²SCAN also gives moments, small or large, to many metals that have no magnetic order."], "caution": "Some of these results are doubtful; see the notes after them.", "structure": {"cell": {"a": 2.866, "c": 10.939}, "sites": [["Fe", "2a", 0, 0, 0], ["Mo", "2b", 0, 0, 0.25], ["N", "4f", "1/3", "2/3", 0.1304]], "relaxed_in": "r²SCAN", "starting_structure": "a calculated one from the Open Quantum Materials Database"}, "values": {"magnetic_order": "antiferromagnetic", "kind_of_order_is_decided_in_this_method": null, "net_moment_μB_per_formula_unit": 0.0, "site_moments_μB": {"Fe": [3.35, -3.35], "N": [0.14, -0.14]}, "list_of_orders": [{"order": "the ground state's order (spins opposed in none of the Fe–Fe pairs at 2.86 Å, none at 4.96 Å and all at 5.49 Å)", "energy_meV_per_magnetic_atom": -31}, {"order": "spins opposed in none of the Fe–Fe pairs at 2.86 Å, none at 4.96 Å and half at 5.49 Å", "energy_meV_per_magnetic_atom": -18.8}, {"order": "parallel spins", "energy_meV_per_magnetic_atom": 0}, {"order": "spins opposed in 2/3 of the Fe–Fe pairs at 2.86 Å, 1/3 at 4.96 Å and all at 5.49 Å", "energy_meV_per_magnetic_atom": 64}]}, "ground_state": {"method": "r²SCAN", "program": "dft", "energy_above_hull_meV_per_atom": 0}, "notes_on_the_results": {"notes": ["By their coarse meshes of k-points, the list's energies can be several meV off.", "Spins are parallel out to 4.96 Å, and opposed in all of the Fe–Fe pairs at 5.47 Å and in none at 5.73 Å. The spins form alternating (001) layers, 5.5 Å apart.", "This is the lowest state found from nine collinear starts. The list's distances and energies, per Fe, are from rougher runs with fewer k-points, on the structure to which parallel spins first relaxed. With the two compared states relaxed and with the full k-points, this state lies 30 meV per Fe below parallel spins. The list leaves out further states, from +67 up.", "Parallel spins end 0.1 meV per Fe lower from a later start than from their first one, which may come from another structure, other moments or another filling of the orbitals.", "In its magnetic order, a distortion strains the crystal by up to 0.3% and shifts atoms by up to 0.01 Å, which is averaged out in the structure that is given.", "The search for the ground state has two passes, and its times and messages cover both. That descent is used where it ends clearly lower. The competing phases had no such descent, so a magnetic one may have a lower state too, which would raise the crystal against it. Other runs, those with parallel spins too, may have ended in higher fillings of the orbitals with no warning, so the differences between the magnetic orders can be off either way.", "The filling of the orbitals can lower the symmetry, and so split sites and k-points that would be equivalent. The space group, polarity and names of k-points here are those of the structure with any slight distortion averaged out. To within 0.01 Å, the relaxed atoms themselves have the space group Cmcm."]}}